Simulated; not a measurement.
{"step": "HfCp2(NH)* → HfCp2* + NH*", "abbreviations": {"Cp": "cyclopentadienyl, C5H5"}, "face": "HfN(100)", "about": "Part of a network of reactions for the thermal atomic layer deposition of HfN on itself. The slab was cut from the crystal at rev-vdW-DF2's lattice (a = 4.529 Å), and is 6.9 Å thick, with its lowest 50% of atoms held and Hf and N outermost. In rev-vdW-DF2 it had the lowest surface energy of 6 endings with the film's own formula, of 6 low-index faces that aren't polar, each in its smallest cell. In rev-vdW-DF2's tests of this slab with Cl, CO and an adatom, a finer k-mesh than the energies' moved an energy of adsorption by up to 0.02 eV (1.1%), a wider cell (where the site was the same) by 0.01 eV (0.6%), and more held layers by 0.07 eV (3.0%), where the percentages are of those energies' mean size. Its low work function can bring the program's warning of density in the vacuum, but 7.5 Å more vacuum moved the energies of NH₃, NH₂ and Br by at most 0.001 eV (0.1% of their binding). Vibrations are taken on a rigid slab, so by the reduced mass the stretch of a bond to one of its N, other than H's, can be a quarter or more too low.", "method": "Plane-wave PAW DFT in our DFT code. rev-vdW-DF2 made the structures and vibrations, from starts that learned potentials proposed, and r²SCAN+rVV10, optB88-vdW and RPBE are single points on those structures. optB88-vdW is close kin to rev-vdW-DF2, so their agreement shows little, and RPBE has no dispersion, so it binds large fragments too weakly. A star marks what is adsorbed. Each fragment is alone in its cell on a clean face, where a film that grows is crowded and rough. Energies are electronic, with no zero-point energy unless they say so. The slab is Hf60N60, with its lowest 60 atoms held, in a cell of 1.54 nm² by 25 Å, with a dipole correction. Its k-mesh is 2×2 shifted for structures and 3×3 shifted for energies, which are extrapolated from a Gaussian smearing of 0.2 eV. Each energy had a search for lower electronic states. rev-vdW-DF2's also tested for a magnet, and the other methods have spin only where it found one. Wavenumbers are with the slab held still, so by the reduced mass the stretch of a bond to one of its atoms is too low, by up to about half where that atom is much the lighter. Reactants and products are each at their lowest found, and apart, from runs that aren't among those timed here. Atoms count as bonded within 1.22 times the sum of their covalent radii plus 0.1 Å, and hollows of different stacking aren't told apart.", "search": "The learned potential PET-MAD began 18 scans and 40 guesses with the bonds half made, and refined the lowest, which it also tried at 24 other places. Another learned potential climbed from 32 copies of the lowest tops. A second search began from a low pose of HfCp2(NH)* that DFT had relaxed, and DFT also tried pulling that apart. DFT tried 2 of the lowest paths, and a lower one may exist. Moves between sites and conformers are taken to be faster than the step. One calculator jumped between all these structures, which is the likely cause of any warning on its trajectory's energy.", "known_errors": ["Against 15 barriers of small molecules on Ru, Rh, Ir and NiAl, derived from measurements (three are those of functionals that match molecular beams, one of them RPBE), the mean absolute error was 0.41 eV (46% of the mean size) in rev-vdW-DF2, 0.50 (55%) in r²SCAN+rVV10, 0.35 (39%) in optB88-vdW and 0.16 (18%) in RPBE. On average rev-vdW-DF2 put the 7 from the gas 0.56 eV (77%) too low, the 5 splittings on the surface 0.29 eV (31%) too low and the 3 recombinations 0.28 eV (22%) too high. In rev-vdW-DF2, 29 differences between them of over 0.2 eV (0.87 on average) were 58% off, and 86% had the right sign. So rev-vdW-DF2 missed our pass mark (0.2 eV and 25%, with differences under 50% off and 85% right in sign). RPBE met it. Trends between faces are barely tested. No measured case had a halogen, a precursor or a large ligand, or was on Mo or a silicide.", "In all 26 whole reactions that were checked against tabulated enthalpies (of metal halides, carbonyls and RuO₄), all four methods put the way from the gaseous precursor to the film too far uphill, by a mean 1.6 to 1.9 eV a molecule (47% to 57% of the mean size). Their spread doesn't show this error, and how it's shared among the steps is unknown.", "A random 162 steps were searched again on PET-MAD alone, about three times as hard and from another seed. In rev-vdW-DF2 its top was over 0.1 eV lower (about 14% of a typical barrier) in 24, and that much higher in 11. Only 10 of the lower ones were converged saddles that lead to the products, and those were at most 0.5 eV lower.", "As a test of the program alone, VASP made r²SCAN+rVV10 single points on the same structures for 1099 steps of smaller fragments without spin. Its barriers differed from our DFT code's by a mean 0.004 eV (0.6% of their mean size), and by at most 0.03."], "outcome": "The top is a saddle that was converged on DFT's forces, with a negative curvature along its mode. DFT relaxations from its two sides gave the structures before and after it. Those could stop at 0.05 eV/Å, so either may be a shelf and no true minimum.", "top_above_the_reactants_eV": {"rev-vdW-DF2": 2.08, "r²SCAN+rVV10": 2.16, "optB88-vdW": 2.1, "RPBE": 1.95, "range": "0.21 eV, 10% of their mean size (0.08 eV without RPBE)"}, "reaction_energy_eV": {"rev-vdW-DF2": 1.6, "r²SCAN+rVV10": 1.57, "optB88-vdW": 1.56, "RPBE": 1.2, "range": "0.40 eV, 27% of their mean size (0.04 eV without RPBE)", "signs": "agree"}, "rates": {"about": "By transition-state theory, at kT/h over the highest in free energy of the top and the two sides, with no tunnelling, diffusion or count of equivalent paths. Where two fragments meet, a constant is per site, and is to be multiplied by both coverages. The adsorbate's atoms vibrate harmonically on a rigid slab, with imaginary modes and those under 50 cm⁻¹ raised to that, which understates the entropy of what is loosely bound.", "°C": [200, 300, 400], "forward": {"rev-vdW-DF2_zero_point_change_to_the_top_eV": 0.08, "rev-vdW-DF2_prefactor_over_the_top_at_300_°C_per_s": "4.7e+12", "log10_rate_constant_per_s": {"rev-vdW-DF2": [-10.4, -6.3, -3.5], "r²SCAN+rVV10": [-11.2, -7.1, -4.1], "optB88-vdW": [-10.5, -6.5, -3.6], "RPBE": [-8.9, -5.1, -2.5], "range": [2.3, 2.0, 1.6], "range_without_RPBE": [0.8, 0.8, 0.6]}}, "backward": {"rev-vdW-DF2_zero_point_change_to_the_top_eV": 0.0, "rev-vdW-DF2_prefactor_over_the_top_at_300_°C_per_s": "1.4e+12", "log10_rate_constant_per_s": {"rev-vdW-DF2": [7.0, 7.9, 8.5], "r²SCAN+rVV10": [5.8, 6.9, 7.7], "optB88-vdW": [6.5, 7.4, 8.1], "RPBE": [4.2, 5.6, 6.5], "range": [2.8, 2.3, 2.0], "range_without_RPBE": [1.2, 1.0, 0.8]}}}, "in_rev-vdW-DF2": {"apart": {"HfCp2(NH)*": "Hf to 4 Hf and 1 N; C to 1 Hf (×3); N to 1 Hf", "HfCp2*": "Hf to 4 Hf and 1 N; C to 1 Hf (×2); H to 1 Hf (×2)", "NH*": "N to 1 Hf"}, "along_the_path": {"before": {"eV_against_the_top_on_the_structures_mesh": -1.65, "parting_Hf1–N22_Å": 2.11, "bonded": "Hf to 4 Hf and 1 N; C to 1 Hf (×2); H to 1 Hf (×2); N to 1 Hf"}, "top": {"eV_against_the_top_on_the_structures_mesh": 0.0, "parting_Hf1–N22_Å": 3.23, "bonded": "Hf to 4 Hf and 1 N; C to 1 Hf (×2); H to 1 Hf (×2); N to 2 Hf"}, "after": {"eV_against_the_top_on_the_structures_mesh": -0.36, "parting_Hf1–N22_Å": 4.0, "bonded": "Hf to 4 Hf and 1 N; C to 1 Hf (×2); H to 1 Hf (×2); N to 2 Hf"}}, "at_the_top": {"bonds_to_the_slab_Å": {"Hf1–N(s)": [2.29], "Hf1–Hf(s)": [3.3, 3.32, 3.33, 3.5], "C10–Hf(s)": [2.63], "H11–Hf(s)": [2.23], "C16–Hf(s)": [2.56], "H17–Hf(s)": [2.24], "N22–Hf(s)": [2.06, 2.51]}, "own_bonds_Å": {"Hf1–C2": 2.59, "Hf1–C4": 2.5, "C2–C4": 1.41, "Hf1–C6": 2.5, "C4–C6": 1.43, "Hf1–C8": 2.54, "C6–C8": 1.42, "Hf1–C10": 2.61, "C2–C10": 1.42, "C8–C10": 1.43, "Hf1–C12": 2.6, "Hf1–C14": 2.46, "C12–C14": 1.41, "Hf1–C16": 2.37, "C14–C16": 1.46, "Hf1–C18": 2.46, "C16–C18": 1.46, "Hf1–C20": 2.62, "C12–C20": 1.42, "C18–C20": 1.4}, "bader_charge_e": -0.93, "bader_charges_e": {"Hf1": 1.59, "C2": -0.14, "C4": -0.16, "C6": -0.14, "C8": -0.16, "C10": -0.3, "C12": -0.12, "C14": -0.2, "C16": -0.41, "C18": -0.16, "C20": -0.1, "N22": -1.35}, "work_function_eV": {"clean": 2.87, "with_it": 2.78}, "d_band_centre_of_the_bonded_atoms_when_clean_eV": 1.44, "largest_move_of_a_slab_atom_Å": 0.25, "wavenumbers_cm-1": "187i 51 61 69 86 104 116 120 146 181 206 232 248 264 271 280 309 522 536 573 582 587 593 704 727 733 737 765 794 812 818 822 824 831 860 869 898 927 946 980 1003 1007 1034 1049 1053 1061 1100 1110 1211 1227 1277 1342 1357 1369 1394 1405 1416 1433 2894 2921 3120 3125 3135 3146 3151 3154 3156 3172 3281", "structure_Å": "Hf1 0.00 0.00 2.42; C2 2.50 -0.03 3.09; H3 3.18 0.72 2.68; C4 1.71 0.11 4.24; H5 1.69 0.98 4.90; C6 1.00 -1.12 4.43; H7 0.37 -1.36 5.28; C8 1.29 -1.99 3.35; H9 0.97 -3.01 3.22; C10 2.26 -1.31 2.53; H11 2.96 -1.84 1.87; C12 -1.83 -0.43 4.21; H13 -1.84 -1.32 4.82; C14 -2.39 -0.32 2.92; H15 -3.04 -1.04 2.44; C16 -2.13 1.04 2.45; H17 -2.86 1.60 1.84; C18 -1.40 1.72 3.50; H19 -1.04 2.74 3.45; C20 -1.25 0.82 4.57; H21 -0.72 1.02 5.50; N22 0.91 3.03 1.78; H23 1.68 3.22 2.43; Hf(s) -1.04 -2.05 0.00; Hf(s) 1.32 1.93 0.08; Hf(s) 2.10 -1.25 -0.10; Hf(s) -1.86 1.09 -0.10; N(s) 0.14 -0.04 0.13; Hf(s) 0.53 4.83 0.08"}}, "notes": ["Whatever has over nine atoms other than H is in a wider cell than the rest. Each energy is taken against its own cell's clean slab."], "doubts": ["Some of these results are doubtful; see the notes after them."], "notes_on_the_results": {"doubts": ["HfCp2(NH)* has a ring that lies on the slab, and holds its Hf by only one carbon, so it's well on the way to splitting."]}, "run_times": ["a search for a fragment's poses with the learned potential PET-MAD (143 atoms): 1,358 s on 16 vCPUs (AMD EPYC).", "a search for a step's saddles with the learned potential PET-MAD, 2 runs (143 atoms): 1,460 to 1,818 s each on 16 vCPUs (AMD EPYC).", "rev-vdW-DF2 search for a saddle and its ends in our DFT code, with the learned potential PET-MAD choosing the steps, 4 runs (143 atoms): 1,660 to 8,303 s each on 16 vCPUs (AMD EPYC, Intel Xeon).", "rev-vdW-DF2 relaxation of a slab in our DFT code (120 atoms): 125 s on 16 vCPUs (AMD EPYC).", "a run of our DFT code that needed more memory, 2 runs (120 to 143 atoms): 394 to 1,107 s each on 16 vCPUs (AMD EPYC, Intel Xeon).", "rev-vdW-DF2 single point on a slab in our DFT code, with a search for lower electronic states, 2 runs (120 to 143 atoms): 642 to 928 s each on 32 vCPUs (AMD EPYC).", "r²SCAN+rVV10 single point on a slab in our DFT code, with a search for lower electronic states, 2 runs (120 to 143 atoms): 899 to 1,514 s each on 16 vCPUs (Intel Xeon).", "optB88-vdW single point on a slab in our DFT code, with a search for lower electronic states, 2 runs (120 to 143 atoms): 219 to 447 s each on 16 vCPUs (AMD EPYC, Intel Xeon).", "RPBE single point on a slab in our DFT code, with a search for lower electronic states, 2 runs (120 to 143 atoms): 162 to 189 s each on 16 vCPUs (AMD EPYC).", "rev-vdW-DF2 single point on a slab in our DFT code, with a search for lower electronic states (120 atoms): 70 s on 16 vCPUs (AMD EPYC).", "searches for saddles and their ends with a learned potential, and not DFT (143 atoms): 34 s on one shared H100.", "rev-vdW-DF2 force constants of an adsorbate by finite differences in our DFT code, 4 runs (143 atoms): 1,515 to 2,306 s each on 16 vCPUs (AMD EPYC, Intel Xeon)."]}